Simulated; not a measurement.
{"formula": "Nd2Zr2O7", "space_group": "Fd-3m", "property": "the elastic constants, and the bulk, shear and Young's moduli, in a hybrid", "method": {"name": "small strains in a hybrid, starting from the crystal as relaxed in HSEsol", "program": "dft", "run_in": "HSEsol", "as_run": ["The DFT code strained the relaxed crystal in HSEsol. Its stresses are corrected for a coarse k-mesh by runs of r²SCAN."], "in_general": "The crystal is strained slightly along each independent direction, in the hybrid that relaxed it and its own magnetic order. Each cell's atoms are relaxed on a coarse k-mesh, and r²SCAN's change of stress on a fine one corrects for that, except in a magnetic or correlated insulator, or where a strain nearly closes r²SCAN's gap. The moduli are Hill's means at 0 K. The DFT code relaxes the crystal and each strained cell's atoms, and gives the stresses. Our own scripts combine them and fit the constants.", "caveats": ["Our PAW files hold the 4f electrons of Nd in the core, as those of a trivalent ion, so its 4f moments and levels are left out unless a method treats that shell by name."]}, "notes": ["The DFT code strained the relaxed crystal in HSEsol. Its stresses are corrected for a coarse k-mesh by runs of r²SCAN."], "structure": {"origin_choice": 2, "cell": {"a": 10.607}, "sites": [["Nd", "16c", 0, 0, 0], ["Zr", "16d", 0.5, 0.5, 0.5], ["O", "8a", 0.125, 0.125, 0.125], ["O", "48f", 0.4153, 0.125, 0.125]], "relaxed_in": "HSEsol", "starting_structure": "a measured one from the Crystallography Open Database"}, "values": {"bulk_modulus_in_GPa": 186, "shear_modulus_in_GPa": 100, "Young's_modulus_in_GPa": 254}, "notes_on_the_results": {"notes": ["Elastic constants in GPa (atoms relaxed under strains of about 1%): C₁₁ = 315, C₁₂ = 121, C₄₄ = 102.", "A polycrystal, by Hill's mean: bulk modulus 186 GPa, shear modulus 99.7 GPa, Young's modulus 254 GPa, Poisson's ratio 0.27.", "Held at HSEsol's lattice and not its own, and with its atoms relaxed, r²SCAN gives a bulk modulus of 198 GPa and a shear modulus of 98.2 GPa."]}, "run_times": {"this_calculation": ["r²SCAN relaxation in a fixed cell for the elastic constants (22 atoms, 4×4×4 k-mesh, 3 steps): 25 s on 4 vCPUs (AMD EPYC).", "r²SCAN relaxation in a fixed cell for the elastic constants, 2 runs (22 atoms, 4×4×4 k-mesh, 3 steps): 16 to 20 s each on 16 vCPUs (Intel Xeon).", "HSEsol relaxation in a fixed cell for the elastic constants, 2 runs (22 atoms, 2×2×2 k-mesh, 5 steps): 65 s to 1.7 min each on 16 vCPUs (AMD EPYC).", "r²SCAN single point for the elastic constants, 4 runs (22 atoms): from 9 s (2×2×2 k-mesh) to 19 s (4×4×4 k-mesh) on 4 vCPUs (AMD EPYC), summing to 55 s.", "Together these used 60 vCPU-minutes."]}}